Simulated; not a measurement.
{"formula": "AgCu3F7", "space_group": "P-1", "property": "band gap and magnetic moments under pressure", "method": {"name": "r²SCAN, from cells of slightly less and more volume with the shape and atoms relaxed, at 0 K", "program": "dft", "known_error": "In our tests of r²SCAN on nine mostly stiff crystals without moments, the gap's dE/d ln V was on average 1.0 eV from the measured one and its dE/dP 7 meV per GPa, though a soft crystal's error per GPa can be many times that, and those tests say nothing of a magnet's slopes."}, "notes": ["The remaining notes are on the crystal's structure and ground state.", "r²SCAN can choose the wrong magnetic order, or give one to a crystal that really has none."], "caution": "Some of these results are doubtful; see the notes after them.", "values": {"gap_slope_with_pressure_meV_per_GPa": -26.6, "gap_slope_with_log_volume_eV": 0.93, "least_direct_gap_slope_with_log_volume_eV": 1.09, "log_moment_slope_with_log_volume": 0.06, "hydrostatic_bulk_modulus_GPa": 34.8}, "structure": {"cell": {"a": 5.299, "b": 5.318, "c": 5.569, "alpha": 70.73, "beta": 70.38, "gamma": 82.45}, "sites": [["Ag", "1a", 0, 0, 0], ["Cu", "1e", 0.5, 0.5, 0], ["Cu", "2i", 0.3178, 0.7686, 0.4543], ["F", "1b", 0, 0, 0.5], ["F", "2i", 0.1999, 0.6168, 0.2454], ["F", "2i", 0.3347, 0.3375, 0.7391], ["F", "2i", 0.4353, 0.816, 0.7308]], "relaxed_in": "r²SCAN", "starting_structure": "a calculated one from the Alexandria database"}, "ground_state": {"method": "r²SCAN", "program": "dft", "energy_above_hull_meV_per_atom": 77, "band_gap_eV": 0.97, "magnetic_order": "antiferromagnetic"}, "notes_on_the_results": {"notes": ["With 2% less and more volume (steps of 0.02 in ln V), and the shape and atoms relaxed, in the same magnetic order, the pressure changes by +0.72 and −0.68 GPa, which is a bulk modulus of 34.8 GPa. Each 1% of volume changes a by 0.51%, b by 0.49% and c by 0.43%, and the angles too.", "The r²SCAN gap changes by −18 meV when squeezed and by +19 meV when stretched, so dE/d ln V is 0.93 eV and dE/dP is −26.6 meV per GPa.", "The least direct gap changes by −23 meV when squeezed and by +20 meV when stretched, so its dE/d ln V is 1.09 eV and its dE/dP is −31.3 meV per GPa.", "The integral of the spin density's size, which is 0.26 μB per atom, changes by −0.14% when squeezed and by +0.09% when stretched, so d ln m/d ln V is 0.06.", "A slope of under 1 eV in the volume is within the method's error, so even its sign is unsure.", "The remaining notes are on the crystal's structure and ground state.", "The crystal's relaxation began in space group C2/m with 11 atoms in the primitive cell, and didn't keep that symmetry.", "Without a U, the gap in r²SCAN of a compound with moments on an open d shell can be several times too narrow."]}, "run_times": {"this_property": ["r²SCAN relaxation in a fixed cell, 11 runs (22 atoms, 144 k-points, spin-polarised): from 24 s (1 step) to 3.9 min (4 steps) on 16 vCPUs, summing to 22 min.", "r²SCAN single point with band energies, 3 runs (22 atoms, 144 k-points, spin-polarised): from 45 s (bands at 56 k-points) to 86 s (bands at 62 k-points) on 16 vCPUs (Intel Xeon), summing to 3.1 min.", "Together these used 6.7 vCPU-hours."]}}